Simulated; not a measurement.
{"film": "amorphous In–Ga oxide (In:Ga = 1:1)", "defect": "an oxygen vacancy", "method": "Plane-wave PAW DFT in VASP 6.6.1, with the potentials In_d, Ga_d_GW, Zn, O and H, at 450 eV, in a periodic amorphous cell of about 72 metal atoms, made self-consistent at the one k-point (¼, ¼, ¼). Each run begins with a rough one in PBEsol, which in a charged cell gives a BRMIX warning, as it starts from neutral atoms. Every run is a single point at a structure that r²SCAN relaxed in our DFT code, in a cell that a learned potential had quenched. A defect's structure is a minimum from a search about one site. It needn't be the lowest there, nor its charge the stable one. The cell has one defect for about 100 O, and a uniform background cancels any charge. Its O are matched to the perfect film's by the least movement, which also names any vacant site, and a distance from the defect is from the nearest of that site and its H. r²SCAN and LAK are meta-GGAs, and HSE06 is a screened hybrid. A hyperfine coupling, as ESR or ENDOR sees it, is between the cell's one unpaired electron and a nucleus, with the atoms at rest, scalar relativity and no spin–orbit coupling. It has an isotropic (Fermi contact) part and a dipolar one, and its principal values include both. The core's polarisation is included for O, and left out for the metals. The nuclear g-factors are 5.586 for ¹H, −0.758 for ¹⁷O, 1.231 for ¹¹⁵In, 1.344 for ⁶⁹Ga and 0.350 for ⁶⁷Zn, from PySCF's table. An atom's spin is that within its own sphere, so the atoms' spins add up to less than one, and H's small sphere holds only about 37% of a neutral H atom's. The spread is the share of the atoms over which the spin lies, by the participation ratio of their spins' sizes. The pattern's standard deviation is that in field of all the ESR lines together, resolved splittings included, from the couplings of all the cell's In, Ga and H, taken as those isotopes, over all directions, at a g of 2 and in a much greater field. It isn't one line's width, and where one nucleus gives most of it, ESR may see separate lines. In, Ga and Zn count as bonded to O within 2.65, 2.35 and 2.5 Å, and to H within 2.45, 2.2 and 2.25, and H to O within 1.3.", "film's_making": "The film is modelled by 8 cubic, periodic and stoichiometric cells of 180 atoms, with no surface and no hydrogen of their own. A learned potential cooled each from a melt, at 10 K/ps from 1,900 to 700 K, at no pressure. r²SCAN relaxed the cells to zero pressure, though a cube keeps a shear stress of about 1 GPa, and aged them: it put a vacancy (neutral, and +2) or a proton at each O, or a hydride beside each metal atom, relaxed, undid that and relaxed again, and kept any form that was over 0.04 eV lower with no O–O or metal–metal bond. A wider search can still find lower ones. A sputtered or ALD film isn't made so, and its structure may differ.", "known_errors": "Such a form is almost never the stable one, and many sites have none. Of about 2,100, 99% lay over the mean of the two neighbouring charges in HSE06, and a neutral H atom by 1.7 to 3.2 eV. In eight small radicals in r²SCAN, each element's largest principal values were on average within 3% of those of PySCF with all electrons. In another, whose spin lies in a p orbital of O, r²SCAN's isotropic part there was 50% too large, and HSE06's 4%. At a Zn with spin in its d shell, the core's term that is left out can exceed the isotropic coupling. In six defects' cells in r²SCAN, four k-points moved the largest isotropic coupling by at most 3%, though in three the gap closed, so a larger cell, which wasn't tried, might not hold the electron so. LAK's and HSE06's values are at r²SCAN's structure, and would differ at their own. No second code has repeated a film.", "lab_check": "Against the largest principal values at ten nuclei, of interstitial Zn in ZnSe, H in CaF₂, muonium in MgO and the radicals ZnH, GaO and InO, HSE06's median miss was 5%, with eight within 30%, which passes our bars of 15% and three quarters. r²SCAN's was 5%, and LAK's 6%. But the only Ga and In among them, in GaO and InO, were 46 and 68% too small in HSE06, 30 and 44% in r²SCAN, and 10 and 12% in LAK. We found no measured coupling of a vacancy, or in a film.", "series": "Hyperfine couplings: oxygen vacancies in amorphous In–Ga oxide (In:Ga = 1:1)", "cell": {"name": "cell 2, site 170", "atoms_with_no_defect": "In36 Ga36 O108", "side_Å": 13.21, "film's_density_g/cm³": 6.02}, "charge": "+1", "metals_about_the_vacant_site_in_the_perfect_film": "In2Ga", "atoms_within_4_Å_of_the_defect_or_described_below,_by_their_numbers_in_this_cell,_xyz_in_Å": "the vacant site: 0.00 0.00 0.00; Ga 70: -0.05 -0.86 1.42; In 11: 1.82 0.27 -0.54; O 89: 0.53 1.57 -1.65; O 149: -1.24 0.22 2.22; O 134: -2.68 -0.37 -0.05; In 30: -2.15 1.47 0.86; O 146: -0.94 -2.45 1.12; O 140: -0.66 2.81 0.61; O 107: 1.30 -0.77 2.70; O 116: 2.59 -1.65 0.37; Ga 66: -0.69 0.87 -2.88; O 78: -0.65 -0.95 -2.91; Ga 45: 0.91 -1.89 -2.51; O 106: 2.37 -0.84 -2.27; Ga 36: -2.77 -2.01 0.76; O 81: 0.60 -3.24 -1.32; O 117: -2.39 1.45 -2.22; O 173: 3.34 1.54 0.06; In 5: -0.02 3.59 -1.22; Ga 40: 2.62 -2.00 2.21; In 14: -2.38 0.72 4.01; In 34: -0.33 -4.13 2.33", "about_this_form": ["A wider search in r²SCAN has since found a lower form at this site and charge."], "electrons": "one more than O²⁻, OH⁻, H⁻ and H₂ need", "spin's_spread": {"r²SCAN": 0.043, "LAK": 0.044, "HSE06": 0.039}, "atom_with_the_most_spin_in_its_sphere": {"r²SCAN": "Ga 70", "LAK": "Ga 70", "HSE06": "Ga 70"}, "nuclei,_which_are_any_H_and_the_atoms_with_the_most_spin_or_contact_density": [{"nucleus": "⁶⁹Ga of atom 70", "neighbours": "O at 1.79, 1.85 and 1.86 Å; nearest metal In at 2.93 Å", "from_the_defect_Å": 1.66, "in_the_perfect_film": "O at 1.81, 1.85, 1.85 and 1.86 Å; nearest metal Ga at 2.85 Å", "moved_from_there_Å": 0.29, "spin_in_s,_p_and_d": {"r²SCAN": "0.062 0.088 0.012", "LAK": "0.064 0.089 0.011", "HSE06": "0.063 0.092 0.013"}, "isotropic_coupling_MHz": {"r²SCAN": 1174, "LAK": 1206, "HSE06": 1179}, "principal_values_MHz": {"r²SCAN": [1112, 1115, 1294], "LAK": [1140, 1143, 1336], "HSE06": [1116, 1119, 1302]}}, {"nucleus": "¹¹⁵In of atom 11", "neighbours": "O at 2.07, 2.13, 2.14 and 2.26 Å; nearest metal Ga at 2.93 Å", "from_the_defect_Å": 1.91, "in_the_perfect_film": "O at 2.05, 2.06, 2.13, 2.17 and 2.20 Å; nearest metal Ga at 3.07 Å", "moved_from_there_Å": 0.15, "spin_in_s,_p_and_d": {"r²SCAN": "0.053 0.052 0.013", "LAK": "0.054 0.057 0.011", "HSE06": "0.062 0.054 0.013"}, "isotropic_coupling_MHz": {"r²SCAN": 1575, "LAK": 1506, "HSE06": 1682}, "principal_values_MHz": {"r²SCAN": [1515, 1515, 1696], "LAK": [1440, 1443, 1636], "HSE06": [1614, 1617, 1813]}}, {"nucleus": "¹⁷O of atom 116", "neighbours_(and_how_many_O_each_metal_has)": "Ga at 1.87 Å (4 O), In at 2.19 Å (5 O), In at 2.26 Å (4 O), In at 2.65 Å (6 O)", "from_the_defect_Å": 3.09, "in_the_perfect_film": "Ga at 1.84 Å (4 O), In at 2.13 Å (5 O), In at 2.20 Å (5 O)", "moved_from_there_Å": 0.18, "spin_in_s,_p_and_d": {"r²SCAN": "0.007 0.090 0.000", "LAK": "0.007 0.090 0.000", "HSE06": "0.008 0.090 0.000"}, "isotropic_coupling_MHz": {"r²SCAN": -63.4, "LAK": -66.4, "HSE06": -64.1}, "principal_values_MHz": {"r²SCAN": [-46.0, -46.0, -98.2], "LAK": [-50.0, -50.5, -98.8], "HSE06": [-46.2, -46.4, -99.6]}}, {"nucleus": "¹⁷O of atom 89", "neighbours_(and_how_many_O_each_metal_has)": "Ga at 1.87 Å (4 O), In at 2.14 Å (5 O), In at 2.14 Å (4 O)", "from_the_defect_Å": 2.34, "in_the_perfect_film": "Ga at 1.86 Å (4 O), In at 2.11 Å (5 O), In at 2.17 Å (5 O)", "moved_from_there_Å": 0.52, "spin_in_s,_p_and_d": {"r²SCAN": "0.005 0.069 0.000", "LAK": "0.005 0.071 0.000", "HSE06": "0.006 0.065 0.000"}, "isotropic_coupling_MHz": {"r²SCAN": -46.7, "LAK": -48.4, "HSE06": -46.7}, "principal_values_MHz": {"r²SCAN": [-33.1, -33.4, -73.4], "LAK": [-35.5, -35.8, -73.8], "HSE06": [-33.6, -34.0, -72.4]}}, {"nucleus": "¹¹⁵In of atom 14", "neighbours": "O at 2.14, 2.15, 2.16, 2.18, 2.18 and 2.23 Å; nearest metal Ga at 3.04 Å", "from_the_defect_Å": 4.71, "in_the_perfect_film": "O at 2.11, 2.14, 2.18, 2.18, 2.20 and 2.24 Å; nearest metal Ga at 3.03 Å", "moved_from_there_Å": 0.17, "spin_in_s,_p_and_d": {"r²SCAN": "0.002 0.002 0.001", "LAK": "0.002 0.002 0.001", "HSE06": "0.002 0.002 0.001"}, "isotropic_coupling_MHz": {"r²SCAN": 56.1, "LAK": 50.6, "HSE06": 50.7}, "principal_values_MHz": {"r²SCAN": [53.2, 53.4, 61.7], "LAK": [47.5, 47.6, 56.6], "HSE06": [47.9, 48.0, 56.2]}}, {"nucleus": "¹¹⁵In of atom 34", "neighbours": "O at 2.06, 2.11, 2.15, 2.20, 2.23 and 2.43 Å; nearest metal In at 3.30 Å", "from_the_defect_Å": 4.75, "in_the_perfect_film": "O at 2.06, 2.12, 2.12, 2.20, 2.24 and 2.43 Å; nearest metal In at 3.20 Å", "moved_from_there_Å": 0.04, "spin_in_s,_p_and_d": {"r²SCAN": "0.001 0.001 0.000", "LAK": "0.001 0.001 0.000", "HSE06": "0.001 0.001 0.000"}, "isotropic_coupling_MHz": {"r²SCAN": 43.3, "LAK": 35.8, "HSE06": 37.9}, "principal_values_MHz": {"r²SCAN": [42.3, 42.3, 45.3], "LAK": [34.8, 34.9, 37.9], "HSE06": [36.8, 36.9, 39.8]}}], "ESR_pattern's_standard_deviation_mT": {"whole": {"r²SCAN": 168.9, "LAK": 162.4, "HSE06": 179.4}, "without_the_nucleus_that_adds_most": {"r²SCAN": 48.0, "LAK": 49.1, "HSE06": 48.0}}, "run_times": ["r²SCAN single point with spin, and hyperfine couplings, in VASP (179 atoms): 2,163 s on 16 vCPUs (AMD EPYC).", "LAK single point with spin, and hyperfine couplings, in VASP (179 atoms): 1,690 s on 16 vCPUs (Intel Xeon).", "HSE06 single point with spin, and hyperfine couplings, in VASP (179 atoms): 3,495 s on 32 vCPUs (Intel Xeon)."]}